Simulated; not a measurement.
{"formula": "Cs2NpBr4F2", "space_group": "C2/m", "property": "orbital make-up of the electronic states", "method": {"name": "r²SCAN+U (U = 1 eV on Np), with Löwdin's projections of the states", "program": "dft", "known_error": "We haven't tested it with a U on an f shell, and without a U another choice of orbitals often changes a share by 10 to 60% of itself, and typically moves a centre by 0.1 eV, or by 0.3 for an early metal's d and 0.7 for a metal's p."}, "notes": ["The DFT code projects the states on free atoms' orbitals, made orthogonal by Löwdin's method, and our own script averages over energy, so counts and shares are approximate.", "A shell's centre is the mean energy of the middle 80% of its filled states, over all its element's atoms, and its marks are the means around their 10% and 90% points. Its count includes its share of the bonds, so a formally empty shell has one too.", "What a shell has below the lowest energy that is counted, as in the 2s bands of N, O and F, is left out, so its count can be short.", "Energies are from the valence-band top, and states are counted down to −12 eV, or −17 for Cs 5p. A shell may have gaps between its marks, so its centre is a mean and needn't be a level. Weight in a distant band can pull a mark far out, and the centre too.", "The U lowers the filled states of the shell that it acts on and raises the empty ones, so these figures depend on its size.", "In reality the 5f states of Np are much changed by spin–orbit coupling and by correlation, which are left out, so their figures are only a rough guide.", "The shares of the highest filled and the lowest empty state are means over any states that are degenerate with them. Those within 0.3 eV can differ, since a flatter band nearby can outweigh that state.", "The rest of the states lies in shells that aren't named, such as most elements' outer s, or in no orbital, as between the atoms. Most metals' empty p shells aren't projected on, so their neighbours' counts and shares take in part of that weight.", "The empty d shell of Cs isn't projected on, so the other atoms' shares take in part of that weight.", "The d shell of Np is wide enough to take in part of the neighbours' states, so its weight in the filled states can be too high.", "These states are calculated without spin–orbit coupling, which would split Br 4p and Cs 5p.", "The remaining notes are on the crystal's structure and ground state.", "The ground state's moments on neptunium are the spins alone, without the orbital moments that spin–orbit coupling brings. The real moments on neptunium, and their order, may be quite different, or they may vanish.", "r²SCAN+U can choose the wrong magnetic order, or give one to a crystal that really has none."], "caution": "The crystal's structure or ground state is in some doubt; see the notes after the results.", "values": {"filled_shells": {"Cs 5p": {"electrons_per_atom": 6.0, "centre_eV": -6.85, "lower_mark_eV": -7.0, "upper_mark_eV": -6.7}, "Np 6d": {"electrons_per_atom": 1.5, "centre_eV": -2.85, "lower_mark_eV": -4.5, "upper_mark_eV": -1.3}, "Np 5f": {"electrons_per_atom": 3.7, "centre_eV": -1.05, "lower_mark_eV": -3.3, "upper_mark_eV": -0.3}, "Br 4p": {"electrons_per_atom": 5.5, "centre_eV": -1.34, "lower_mark_eV": -2.3, "upper_mark_eV": -0.6}, "F 2p": {"electrons_per_atom": 5.4, "centre_eV": -3.96, "lower_mark_eV": -4.9, "upper_mark_eV": -3.2}}, "shares_within_0.3_eV_of_the_valence_band_top_percent": {"Br 4p": 61, "Np 5f": 36, "F 2p": 2, "the rest": 1}, "shares_within_0.3_eV_of_the_conduction_band_bottom_percent": {"Np 5f": 87, "Br 4p": 9, "F 2p": 3, "the rest": 1}, "shares_of_the_highest_filled_state_percent": {"Br 4p": 78, "Np 5f": 22}, "shares_of_the_lowest_empty_state_percent": {"Np 5f": 89, "Br 4p": 6, "F 2p": 3, "the rest": 2}, "other_spins_edge_below_the_valence_band_top_eV": 0.41, "other_spins_edge_above_the_conduction_band_bottom_eV": 0.61, "top_and_bottom_have_opposite_spins": false}, "structure": {"cell": {"a": 12.498, "b": 8.105, "c": 6.175, "beta": 102.4}, "sites": [["Cs", "4i", 0.3304, 0, 0.6697], ["Np", "2a", 0, 0, 0], ["Br", "8j", 0.1004, 0.2515, 0.7988], ["F", "4i", 0.1351, 0, 0.2668]], "relaxed_in": "r²SCAN+U (U = 1 eV on Np)", "starting_structure": "a calculated one from the Alexandria database"}, "ground_state": {"method": "r²SCAN+U", "program": "dft", "energy_above_hull_meV_per_atom": 30, "magnetic_order": "ferromagnetic", "kind_of_order_is_decided_in_this_method": false}, "notes_on_the_results": {"notes": ["The highest energy at which Cs 5p holds most of the states is −6.76 eV, and the next band begins 1.85 eV above that.", "The remaining notes are on the crystal's structure and ground state.", "The magnetic order is undecided, since the lowest states are too close to rank with confidence.", "The gap depends on the order: in r²SCAN+U and on the same k-points, another state, with opposed spins and no net moment, has a gap that is 0.18 eV wider.", "The electrons with a U may settle in several states, and this is the lowest that a search found in this cell."]}, "run_times": {"this_property": ["r²SCAN+U single point with density of states (9 atoms, 4×4×4 k-mesh, 576-point k-mesh for the density of states, spin-polarised): 58 s on 16 vCPUs (Intel Xeon)."]}}